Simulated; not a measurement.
{"defect": "a vacancy of O", "place": "0.0 Å into the GaAs from interface 1, the upper (110) face of GaAs under HfO₂", "stack": "HfO₂ on GaAs(110)", "series": ["the O vacancy in a stack of HfO₂ on GaAs(110), by its depth at interface 1, the upper (110) face of GaAs under HfO₂"], "model": "The clean cell has 217 atoms and is 11.3 × 12.0 Å in the plane. It repeats 16 Å of GaAs and 11 Å of amorphous HfO₂, with no vacuum. The cell is a periodic stack of 16 Å of GaAs(110), at its own r²SCAN lattice in the plane, and 11 Å of amorphous HfO₂, of about 9.7 g/cm³. The channel's two faces have 10 As–Hf, 10 Ga–O, 2 Ga–H and 2 As–H bonds. The film has just enough oxygen to close every shell. The learned potentials NEP89 and PET-MAD melted the film and cooled it over about 160 ps, with restraints that kept the faces' chosen bonds, the layers and a small dipole, and kept it from crystallising. It was chosen from several such quenches for a clean gap and a weak field in the channel, in r²SCAN. r²SCAN made and undid 12 defects in it, to let it settle, and relaxed its atoms and its period. A real interface has many local structures, and this is only one model. Its faces' As was allowed to bond to the film's metal but not to O, which sets a large dipole. One As atom there is threefold. In HSE06 the film's bands, and probably its defects' levels with them, lie 1.1 eV lower against the channel than on a cation-terminated (001) face, and the barrier for electrons is 1.0 eV in place of 2.1.", "method": "Plane-wave PAW DFT in our DFT code, with waves that fade out about a cutoff of 510 eV and end at 561, the one k-point (¼, ¼, ¼) and 0.01 eV of Gaussian smearing. The meta-GGA r²SCAN and the screened hybrid HSE06 each relaxed all the atoms, at a fixed lattice. The learned potential PET-MAD, which knows no charge, relaxed 40 starts near this site and proposed 8 forms. Rough neutral single points, and then the relaxed states' orbitals, suggested which charges could be stable with the Fermi level between about -1.6 and 2.1 eV on HSE06's scale below. No charge past ±4 was tried, nor past ±2 in a cell that differs from the clean one only by an O atom or an added H. r²SCAN relaxed the likeliest forms, and some that were built by rule, with the charge +2, +1, 0, −1 or −2. In each charge that it held, it also relaxed any new form among the lowest two that another learned potential found from those forms and 32 or more distortions. That search had two rounds, whose starts and forms are counted together, repeats included. The second had more and other distortions, and handed up to twice as many forms to r²SCAN. HSE06 relaxed the lowest of them and further starts, with the charge +2, +1, 0, −1 or −2. Each charge's lowest state was then solved again, in every functional, with a free spin and a search for lower electronic states. A charge counts only if it stays at the defect. Its periodic images are removed by this study's own solution of Komsa and Pasquarello's model, with a Gaussian charge and a fitted dipole between layers of calculated permittivity, lined up at the far atoms. As a check, HSE06 relaxed each state again in a cell of twice the area, without that search. A layer's band edges are calculated apart, in the same functional on a k-mesh, and lined up by the potential at its inner atoms. They are the bulk material's, and lack a thin layer's confinement, though a monolayer's are those of the lone sheet. A crystal's have r²SCAN's shift from spin–orbit coupling, which nothing else has, and a glass's lie in the tails of its bands. No energy has vibrations or temperature.", "known_errors": "Against 10 measured levels of dangling bonds at Si and SiC under SiO₂, HSE06 was 0.58 eV off on average (28% of the gap). That failed our check, as it did no better between like cases than predicting no change. On Si its +1/0 levels were on average 0.31 eV too low (28%), and its 0/−1 levels 0.13 eV too high (12%). On SiC those of a C adatom over a second-layer C, which may not be the measured centre, were 2.01 eV too high (62%). Against 46 measured levels of main-group defects in bulk crystals, placed in the middle of such stacks' channels, HSE06 gave a value for 43, and was 0.13 eV off on average (7% of the gap). That missed our marks, but beat predicting no change between like cases. Against 24 measured levels of transition metals placed likewise, HSE06 was 0.18 eV off on average (13% of the gap). That passed our check. Against 9 measured levels in insulators, which are less surely assigned, HSE06 gave a value for 7, and was 0.54 eV off on average (8% of the insulator's calculated gap), mostly too low. That missed our marks, but beat predicting no change between like cases. Against 36 measured valence offsets at insulators, HSE06 was 0.73 eV off on average (36% of their size), mostly too low. That missed our marks, but beat predicting no change between like cases. HSE06's isotropic hyperfine couplings were a median of 22% from 9 measured ones. That missed our marks, but beat predicting no change between like cases. This stack's HSE06 barrier for holes from GaAs into amorphous HfO₂, as a mean over its interfaces, is 0.92 eV (38%) over the median of 3 laboratories' measurements, which span 0.8 eV. This stack's HSE06 barrier for electrons from the valence edge of GaAs into amorphous HfO₂, as a mean over its interfaces, is 1.04 eV (32%) under one laboratory's measurement. A 4×4 k-mesh moved r²SCAN's formation energies of seven defects by up to 0.03 eV (about 1%) in a stack on Si that is 12 Å wide, and a Si vacancy's by 0.18 eV (about 5%) in one of 11 Å. The search for forms had one round unless the method says two, and it can miss a lower one, above all in a glass. After one round, a harder search put some charge over 0.1 eV lower in r²SCAN in 18 of 70 random defects, by 0.55 eV on average (19% of those formation energies) and up to 1.3. After two, a third round did so in 8 of 50 others, by 0.47 eV on average (23% of those formation energies) and up to 1.0. A state with fewer than two unpaired electrons had our DFT code's light search for lower electronic states, and its standard one lowered none of 180 such states. In 139 defects, VASP's r²SCAN levels on the same structures differed by 0.02 eV on average (0.8% of the first layer's HSE06 gap).", "notes": ["At a level outside the gap of GaAs, one of the two charges would in time give its carrier to those bands. It stays at the defect here, since this thin cell's gap is wider or its own atoms hold it."], "conventions": "Edges, levels and orbitals count from each functional's own valence edge of GaAs, where that layer comes nearest to the defect. A formation energy has the Fermi level there, and exchanges atoms with O₂ molecules. Atoms keep their numbers in the clean stack. The near atoms' places count from the defect's centre, with z across the layers. Each is at its periodic image nearest that, so a bond may cross the cell's edge. An IAO charge is an atom's charge in our DFT code's intrinsic atomic orbitals. A distortion includes any shift of whole layers against each other, which so small a cell can exaggerate.", "the_site_in_the_clean_stack_in_HSE06": {"atoms": [{"atom": "O97", "bonds_angstrom": ["Ga 1.818", "Hf 1.886"], "bond_angles_degrees": [148.9], "iao_charge": -0.74}], "distances_between_its_neighbours_angstrom": [3.57]}, "band_edges_eV": {"HSE06": {"GaAs": {"valence": 0.0, "conduction": 1.25}, "amorphous HfO₂": {"valence": -3.49, "conduction": 2.06}}, "HISS": {"GaAs": {"valence": 0.0, "conduction": 1.62}, "amorphous HfO₂": {"valence": -3.95, "conduction": 2.4}}, "TASK": {"GaAs": {"valence": 0.0, "conduction": 1.56}, "amorphous HfO₂": {"valence": -3.14, "conduction": 2.17}}, "r²SCAN": {"GaAs": {"valence": 0.0, "conduction": 0.85}, "amorphous HfO₂": {"valence": -2.95, "conduction": 1.5}}, "G₀W₀ from HSE06, in the bulk crystal, on HSE06's scale, with no like correction to the defect's levels": {"known_error": "G₀W₀'s edges aren't shown to be better than the hybrids'. It has no vertex terms or vibrations, its gap of Si is 1.41 eV, or 26% over the 1.12 measured at room temperature, and a start from r²SCAN made seven crystals' gaps 6 to 15% narrower.", "GaAs": {"valence": -0.58, "conduction": 0.91}}}, "lowest held charges as the Fermi level rises through the gap of GaAs": {"HSE06": ["0", "−2"], "HISS": ["+2", "0", "−1", "−2"], "TASK": ["0", "−1", "−2"], "r²SCAN": ["0"]}, "charge_transition_levels": [{"charges": "+2/+1", "eV": {"HSE06": 0.04, "HISS": 0.19, "TASK": -0.11, "r²SCAN": -0.22}, "against GaAs": {"in the gap": ["HSE06", "HISS"], "under the valence edge": ["TASK", "r²SCAN"]}, "in_HSE06": {"both_charges_can_be_the_lowest": false, "mass_weighted_distortion_angstrom_root_u": 7.4, "that without the shift of the whole GaAs against the rest": 6.5, "from the edges of GaAs, eV": {"over_valence": 0.04, "under_conduction": 1.21}, "from the edges of amorphous HfO₂, eV": {"over_valence": 3.53, "under_conduction": 2.02}, "at the fixed atoms of charge +2": {"vertical_level_eV": 0.79, "relaxation_energy_eV": 0.75}, "eV in a cell of twice the area": 0.05}}, {"charges": "+2/0", "eV": {"HSE06": -0.05, "HISS": 0.11, "TASK": -0.17, "r²SCAN": -0.27}, "against GaAs": {"under the valence edge": ["HSE06", "TASK", "r²SCAN"], "in the gap": ["HISS"]}, "in_HSE06": {"both_charges_can_be_the_lowest": true, "mass_weighted_distortion_angstrom_root_u": 12.0, "that without the shift of the whole GaAs against the rest": 10.9, "note": "The two charges differ in their bonds, so the distortion and any relaxation energy include that rebonding, which may have a barrier.", "from the edges of GaAs, eV": {"over_valence": -0.05, "under_conduction": 1.29}, "from the edges of amorphous HfO₂, eV": {"over_valence": 3.45, "under_conduction": 2.11}, "eV in a cell of twice the area": -0.04}}, {"charges": "+1/0", "eV": {"HSE06": -0.13, "HISS": 0.03, "TASK": -0.22, "r²SCAN": -0.31}, "against GaAs": {"under the valence edge": ["HSE06", "TASK", "r²SCAN"], "in the gap": ["HISS"]}, "in_HSE06": {"both_charges_can_be_the_lowest": false, "mass_weighted_distortion_angstrom_root_u": 4.8, "note": "The two charges differ in their bonds, so the distortion and any relaxation energy include that rebonding, which may have a barrier.", "from the edges of GaAs, eV": {"over_valence": -0.13, "under_conduction": 1.38}, "from the edges of amorphous HfO₂, eV": {"over_valence": 3.36, "under_conduction": 2.19}, "at the fixed atoms of charge +1": {"vertical_level_eV": 0.52, "relaxation_energy_eV": 0.65}, "eV in a cell of twice the area": -0.13}}, {"charges": "0/−1", "eV": {"HSE06": 1.24, "HISS": 1.44, "TASK": 1.17, "r²SCAN": 0.95}, "against GaAs": {"in the gap": ["HSE06", "HISS", "TASK"], "over the conduction edge": ["r²SCAN"]}, "in_HSE06": {"both_charges_can_be_the_lowest": false, "mass_weighted_distortion_angstrom_root_u": 10.9, "that without the shift of the whole GaAs against the rest": 9.5, "note": "The two charges differ in their bonds, so the distortion and any relaxation energy include that rebonding, which may have a barrier.", "from the edges of GaAs, eV": {"over_valence": 1.24, "under_conduction": 0.01}, "from the edges of amorphous HfO₂, eV": {"over_valence": 4.74, "under_conduction": 0.82}, "at the fixed atoms of charge 0": {"vertical_level_eV": 1.71, "relaxation_energy_eV": 0.47}, "at the fixed atoms of charge −1": {"vertical_level_eV": 0.26, "relaxation_energy_eV": 0.98}, "eV in a cell of twice the area": 1.27}}, {"charges": "0/−2", "eV": {"HSE06": 1.24, "HISS": 1.44, "TASK": 1.23, "r²SCAN": 0.98}, "against GaAs": {"in the gap": ["HSE06", "HISS", "TASK"], "over the conduction edge": ["r²SCAN"]}, "in_HSE06": {"both_charges_can_be_the_lowest": true, "mass_weighted_distortion_angstrom_root_u": 14.0, "that without the shift of the whole GaAs against the rest": 12.2, "note": "The two charges differ in their bonds, so the distortion and any relaxation energy include that rebonding, which may have a barrier.", "from the edges of GaAs, eV": {"over_valence": 1.24, "under_conduction": 0.01}, "from the edges of amorphous HfO₂, eV": {"over_valence": 4.73, "under_conduction": 0.82}, "eV in a cell of twice the area": 1.24}}, {"charges": "−1/−2", "eV": {"HSE06": 1.23, "HISS": 1.44, "TASK": 1.29, "r²SCAN": 1.01}, "against GaAs": {"in the gap": ["HSE06", "HISS", "TASK"], "over the conduction edge": ["r²SCAN"]}, "in_HSE06": {"both_charges_can_be_the_lowest": false, "mass_weighted_distortion_angstrom_root_u": 3.7, "that without the shift of the whole GaAs against the rest": 3.2, "from the edges of GaAs, eV": {"over_valence": 1.23, "under_conduction": 0.02}, "from the edges of amorphous HfO₂, eV": {"over_valence": 4.72, "under_conduction": 0.83}, "at the fixed atoms of charge −1": {"vertical_level_eV": 1.59, "relaxation_energy_eV": 0.36}, "at the fixed atoms of charge −2": {"vertical_level_eV": 0.86, "relaxation_energy_eV": 0.37}, "eV in a cell of twice the area": 1.22}}], "U = E(q+1) + E(q−1) − 2E(q), in eV, by q": {"+1": {"HSE06": -0.17, "HISS": -0.16, "TASK": -0.11, "r²SCAN": -0.09}, "0": {"HSE06": 1.37, "HISS": 1.41, "TASK": 1.39, "r²SCAN": 1.26}, "−1": {"HSE06": -0.01, "HISS": 0.0, "TASK": 0.12, "r²SCAN": 0.06}}, "charge_states": [{"charge": "+2", "formation_energy_eV": {"HSE06": 4.07, "HISS": 4.11, "r²SCAN": 4.73}, "in_HSE06": {"net_spin_moment_mu_B": 0, "atoms": [{"atom": "Ga85", "bonds_angstrom": {"As77": 2.362, "As92": 2.371, "As93": 2.411}, "bond_angles_degrees": [113.8, 115.1, 127.2], "iao_charge": 0.17, "iao_charge_in_the_clean_stack": 0.37}, {"atom": "Hf162", "bonds_angstrom": {"O143": 1.94, "O159": 1.977, "O183": 2.068, "O99": 2.107, "As86": 3.127}, "iao_charge": 1.55, "iao_charge_in_the_clean_stack": 1.54}], "distances_across_the_defect_angstrom": {"Ga85–Hf162": 4.2}, "largest_move_of_a_host_atom_angstrom": {"within 5 Å": 0.46, "beyond": 0.27}, "localised_orbitals": [{"eV": 0.77, "spin": "both", "filling": 0.0, "share_on_the_near_atoms": 0.69, "largest_shares": {"Ga85": 0.27, "Hf162": 0.15, "As92": 0.05}}, {"eV": 1.51, "spin": "both", "filling": 0.0, "share_on_the_near_atoms": 0.5, "largest_shares": {"Hf162": 0.17, "Ga85": 0.07, "Hf131": 0.04, "As86": 0.04}}], "included_correction_for_periodic_images_eV": 0.24, "near_atoms_angstrom": {"Hf162": [0.61, 1.41, 1.38], "Ga85": [-1.43, -0.78, -1.56], "O143": [-0.82, 0.57, 2.4], "O183": [1.77, -0.15, 2.07], "As92": [-2.65, 1.16, -0.95], "As86": [2.91, 1.13, -0.71], "O99": [-0.63, 3.03, 0.85], "As77": [0.39, -0.91, -3.06], "Ga90": [-1.21, 3.2, -1.05], "Ga75": [1.77, 1.13, -2.9], "O119": [-0.06, -2.58, 2.72], "O159": [2.03, 2.42, 2.32], "O173": [-3.4, -1.25, 1.82], "As93": [-2.61, -2.86, -1.29], "Hf131": [-2.08, -2.74, 2.2], "Hf160": [2.05, -2.03, 2.92], "As74": [0.3, 3.09, -2.94]}}, "change of HSE06's formation energy in a cell of twice the area, eV": -0.02}, {"charge": "+1", "formation_energy_eV": {"HSE06": 4.11, "HISS": 4.3, "r²SCAN": 4.51}, "in_HSE06": {"net_spin_moment_mu_B": 1, "atoms": [{"atom": "Ga85", "bonds_angstrom": {"As77": 2.425, "As92": 2.441, "As93": 2.525}, "bond_angles_degrees": [100.2, 103.3, 120.1], "iao_charge": -0.12, "iao_charge_in_the_clean_stack": 0.37}, {"atom": "Hf162", "bonds_angstrom": {"O143": 1.925, "O159": 2.047, "O183": 2.064, "O99": 2.117, "As86": 3.203}, "iao_charge": 1.51, "iao_charge_in_the_clean_stack": 1.54}], "distances_across_the_defect_angstrom": {"Ga85–Hf162": 3.44}, "largest_move_of_a_host_atom_angstrom": {"within 5 Å": 0.28, "beyond": 0.19}, "hirshfeld_spins": {"Ga85": 0.32, "Hf162": 0.18, "As92": 0.1, "As77": 0.07}, "hyperfine_couplings_MHz": [{"atom": "Ga85", "isotope": "Ga-69", "isotropic": 551.8, "principal_values": [469.9, 477.6, 708.0]}, {"atom": "As92", "isotope": "As-75", "isotropic": 68.9, "principal_values": [30.8, 34.9, 141.1]}, {"atom": "Hf162", "isotope": "Hf-177", "isotropic": 126.4, "principal_values": [119.3, 120.6, 139.3]}, {"atom": "As77", "isotope": "As-75", "isotropic": 21.0, "principal_values": [-4.4, -0.8, 68.1]}], "localised_orbitals": [{"eV": 0.48, "spin": "down", "filling": 0.0, "share_on_the_near_atoms": 0.72, "largest_shares": {"Ga85": 0.31, "Hf162": 0.12, "As92": 0.09, "As77": 0.06}}, {"eV": 1.54, "spin": "up", "filling": 0.0, "share_on_the_near_atoms": 0.58, "largest_shares": {"Hf162": 0.17, "Ga85": 0.11, "Hf131": 0.06, "As93": 0.05}}], "included_correction_for_periodic_images_eV": 0.06, "near_atoms_angstrom": {"Ga85": [-1.04, -0.61, -1.04], "Hf162": [0.52, 1.32, 1.33], "O143": [-0.85, 0.56, 2.45], "O183": [1.74, -0.16, 2.09], "As92": [-2.69, 1.18, -0.97], "As77": [0.38, -0.88, -2.99], "O99": [-0.67, 3.0, 0.86], "As86": [2.99, 1.13, -0.7], "Ga75": [1.8, 1.11, -2.87], "Ga90": [-1.25, 3.19, -1.04], "O119": [-0.07, -2.57, 2.73], "As93": [-2.45, -2.7, -1.22], "O159": [2.01, 2.4, 2.24], "Hf131": [-2.09, -2.73, 2.15], "O173": [-3.43, -1.23, 1.85], "Hf160": [2.04, -2.03, 2.92], "As74": [0.31, 3.08, -2.91]}}, "change of HSE06's formation energy in a cell of twice the area, eV": 0.0}, {"charge": "0", "formation_energy_eV": {"HSE06": 3.98, "HISS": 4.33, "r²SCAN": 4.19}, "in_HSE06": {"net_spin_moment_mu_B": 0, "atoms": [{"atom": "Ga85", "bonds_angstrom": {"As77": 2.486, "As92": 2.526, "As93": 2.683, "Hf162": 2.972}, "bond_angles_degrees": [89.7, 90.8, 92.1, 110.8, 121.8, 144.8], "iao_charge": -0.28, "iao_charge_in_the_clean_stack": 0.37}, {"atom": "Hf162", "bonds_angstrom": {"O143": 1.913, "O183": 2.059, "O99": 2.129, "O159": 2.133, "Ga85": 2.972, "As86": 3.289}, "iao_charge": 1.46, "iao_charge_in_the_clean_stack": 1.54}], "distances_across_the_defect_angstrom": {"Ga85–Hf162": 2.97}, "new_bonds_angstrom": {"Ga85–Hf162": 2.97}, "largest_move_of_a_host_atom_angstrom": {"within 5 Å": 0.67, "beyond": 0.13}, "localised_orbitals": [{"eV": 1.7, "spin": "both", "filling": 0.0, "share_on_the_near_atoms": 0.48, "largest_shares": {"Ga85": 0.12, "Hf162": 0.1, "Hf131": 0.07, "Ga82": 0.06}}], "included_correction_for_periodic_images_eV": 0.0, "near_atoms_angstrom": {"Ga85": [-0.77, -0.48, -0.74], "Hf162": [0.46, 1.25, 1.34], "O143": [-0.87, 0.53, 2.51], "O183": [1.73, -0.16, 2.13], "As77": [0.33, -0.88, -2.93], "As92": [-2.7, 1.12, -0.99], "O99": [-0.7, 2.97, 0.87], "As86": [3.04, 1.13, -0.69], "Ga75": [1.8, 1.07, -2.84], "Ga90": [-1.3, 3.15, -1.04], "As93": [-2.35, -2.61, -1.17], "O119": [-0.07, -2.57, 2.73], "O159": [2.03, 2.41, 2.2], "Hf131": [-2.08, -2.72, 2.11], "Hf160": [2.05, -2.03, 2.92], "O173": [-3.44, -1.23, 1.87], "As74": [0.31, 3.07, -2.88]}}, "change of HSE06's formation energy in a cell of twice the area, eV": 0.0}, {"charge": "−1", "formation_energy_eV": {"HSE06": 5.22, "HISS": 5.77, "r²SCAN": 5.15}, "in_HSE06": {"net_spin_moment_mu_B": 1, "atoms": [{"atom": "Ga85", "bonds_angstrom": {"As77": 2.55, "As92": 2.571, "Hf162": 2.947, "Hf131": 3.315}, "bond_angles_degrees": [90.0, 98.9, 100.6, 103.1, 119.3, 134.6], "iao_charge": -0.36, "iao_charge_in_the_clean_stack": 0.37}, {"atom": "Hf162", "bonds_angstrom": {"O143": 1.912, "O183": 2.07, "O99": 2.113, "O159": 2.116, "Ga85": 2.947, "As86": 3.296}, "iao_charge": 1.42, "iao_charge_in_the_clean_stack": 1.54}, {"atom": "As93", "bonds_angstrom": {"H101": 1.526, "Ga88": 2.422, "Ga82": 2.447, "Hf131": 2.882}, "bond_angles_degrees": [83.7, 87.4, 93.2, 94.6, 110.3, 165.8], "iao_charge": -0.15, "iao_charge_in_the_clean_stack": -0.06}, {"atom": "Hf131", "bonds_angstrom": {"O173": 2.042, "O134": 2.164, "O119": 2.169, "O98": 2.187, "O171": 2.214, "As93": 2.882, "Ga85": 3.315}, "iao_charge": 1.48, "iao_charge_in_the_clean_stack": 1.62}, {"atom": "O201", "bonds_angstrom": {"Hf190": 2.03, "Hf181": 2.046, "Hf174": 2.243}, "bond_angles_degrees": [99.7, 114.4, 125.8], "iao_charge": -0.76, "iao_charge_in_the_clean_stack": -0.77}], "distances_across_the_defect_angstrom": {"Ga85–Hf162": 2.95}, "new_bonds_angstrom": {"Ga85–Hf131": 3.31, "Ga85–Hf162": 2.95, "As93–Hf131": 2.88}, "broken_bonds_angstrom": {"Ga85–As93": 3.32, "Hf131–O201": 2.87}, "largest_move_of_a_host_atom_angstrom": {"within 5 Å": 0.95, "beyond": 1.49}, "hirshfeld_spins": {"Ga85": 0.29, "Hf162": 0.23, "Hf131": 0.17, "As93": 0.06}, "hyperfine_couplings_MHz": [{"atom": "Ga85", "isotope": "Ga-69", "isotropic": -319.3, "principal_values": [-413.3, -404.8, -139.7]}, {"atom": "Hf162", "isotope": "Hf-177", "isotropic": 302.1, "principal_values": [292.4, 294.7, 319.3]}, {"atom": "As93", "isotope": "As-75", "isotropic": 249.5, "principal_values": [232.9, 251.8, 263.8]}, {"atom": "H101", "isotope": "H-1", "isotropic": 65.2, "principal_values": [64.5, 65.0, 66.2]}], "localised_orbitals": [{"eV": 0.37, "spin": "up", "filling": 1.0, "share_on_the_near_atoms": 0.8, "largest_shares": {"Ga85": 0.3, "Hf162": 0.15, "Hf131": 0.11, "As93": 0.05}}, {"eV": 1.56, "spin": "down", "filling": 0.0, "share_on_the_near_atoms": 0.75, "largest_shares": {"Ga85": 0.28, "Hf162": 0.14, "Hf131": 0.1, "As93": 0.05}}], "included_correction_for_periodic_images_eV": 0.04, "near_atoms_angstrom": {"Ga85": [-0.71, -0.65, -0.46], "Hf162": [0.49, 1.33, 1.36], "O143": [-0.84, 0.63, 2.55], "O183": [1.76, -0.11, 2.15], "As77": [0.27, -0.95, -2.79], "As92": [-2.64, 0.97, -0.95], "O99": [-0.68, 3.02, 0.88], "As86": [3.07, 1.1, -0.68], "Ga75": [1.76, 1.0, -2.78], "Ga90": [-1.32, 3.03, -1.03], "O119": [-0.03, -2.51, 2.66], "Hf131": [-2.01, -2.7, 1.8], "O159": [2.08, 2.46, 2.19], "Hf160": [2.07, -1.99, 2.9], "O173": [-3.43, -1.23, 1.92], "As74": [0.3, 3.01, -2.87], "As93": [-2.95, -3.06, -0.9], "O98": [-0.94, -4.41, 0.96], "Hf174": [-1.9, 0.9, 4.19], "O201": [-1.97, -1.34, 4.34], "Ga88": [-1.4, -4.92, -0.91], "Hf190": [-0.44, -2.55, 4.9], "O134": [-1.65, -3.95, 3.53], "H101": [-4.14, -3.94, -0.5], "Ga82": [-4.01, -2.82, -3.09], "O171": [-3.94, -3.74, 2.16], "Hf181": [-3.67, -1.55, 5.46]}}, "change of HSE06's formation energy in a cell of twice the area, eV": 0.03, "higher_forms_without_the_electronic_search": {"HSE06": [{"eV_higher": 0.16, "net_spin_moment_mu_B": 1, "new_bonds_angstrom": {"Ga85–Hf131": 3.33, "Ga85–Hf162": 2.95}}], "r²SCAN": [{"eV_higher": 0.16, "net_spin_moment_mu_B": 1, "new_bonds_angstrom": {"Ga85–Hf131": 3.32, "Ga85–Hf162": 2.95}}]}}, {"charge": "−2", "formation_energy_eV": {"HSE06": 6.45, "HISS": 7.21, "r²SCAN": 6.15}, "in_HSE06": {"net_spin_moment_mu_B": 0, "atoms": [{"atom": "Ga85", "bonds_angstrom": {"As77": 2.61, "As92": 2.629, "Hf162": 2.88, "Hf131": 3.044}, "bond_angles_degrees": [88.8, 95.0, 104.8, 105.1, 116.3, 134.2], "iao_charge": -0.53, "iao_charge_in_the_clean_stack": 0.37}, {"atom": "Hf162", "bonds_angstrom": {"O143": 1.917, "O183": 2.078, "O99": 2.109, "O159": 2.174, "Ga85": 2.88, "As86": 3.351}, "iao_charge": 1.36, "iao_charge_in_the_clean_stack": 1.54}, {"atom": "As93", "bonds_angstrom": {"H101": 1.534, "Ga88": 2.422, "Ga82": 2.432, "Hf131": 2.796}, "bond_angles_degrees": [83.7, 87.8, 91.0, 102.6, 109.4, 163.4], "iao_charge": -0.12, "iao_charge_in_the_clean_stack": -0.06}, {"atom": "Hf131", "bonds_angstrom": {"O173": 2.047, "O98": 2.202, "O119": 2.223, "O134": 2.235, "O171": 2.275, "As93": 2.796, "Ga85": 3.044}, "iao_charge": 1.4, "iao_charge_in_the_clean_stack": 1.62}, {"atom": "O201", "bonds_angstrom": {"Hf190": 2.018, "Hf181": 2.035, "Hf174": 2.223}, "bond_angles_degrees": [100.4, 115.3, 127.6], "iao_charge": -0.75, "iao_charge_in_the_clean_stack": -0.77}], "distances_across_the_defect_angstrom": {"Ga85–Hf162": 2.88}, "new_bonds_angstrom": {"Ga85–Hf131": 3.04, "Ga85–Hf162": 2.88, "As93–Hf131": 2.8}, "broken_bonds_angstrom": {"Ga85–As93": 3.41, "Hf131–O201": 3.0}, "largest_move_of_a_host_atom_angstrom": {"within 5 Å": 1.13, "beyond": 1.72}, "localised_orbitals": [{"eV": 0.92, "spin": "both", "filling": 1.0, "share_on_the_near_atoms": 0.78, "largest_shares": {"Ga85": 0.32, "Hf162": 0.18, "Hf131": 0.12}}], "included_correction_for_periodic_images_eV": 0.18, "near_atoms_angstrom": {"Ga85": [-0.71, -0.72, -0.27], "Hf162": [0.45, 1.35, 1.37], "O143": [-0.89, 0.64, 2.54], "O183": [1.74, -0.06, 2.19], "As77": [0.24, -0.95, -2.69], "As92": [-2.62, 0.95, -0.93], "O99": [-0.69, 3.05, 0.89], "As86": [3.12, 1.1, -0.65], "Ga75": [1.74, 0.98, -2.72], "Ga90": [-1.34, 3.0, -1.02], "O119": [-0.01, -2.49, 2.66], "Hf131": [-2.01, -2.65, 1.7], "O159": [2.12, 2.51, 2.15], "Hf160": [2.07, -1.95, 2.9], "As74": [0.3, 3.0, -2.85], "O173": [-3.45, -1.23, 1.96], "As93": [-3.06, -3.12, -0.85], "O98": [-0.93, -4.42, 0.95], "Hf174": [-1.9, 0.92, 4.19], "O201": [-1.96, -1.29, 4.37], "Ga88": [-1.41, -4.89, -0.91], "O134": [-1.64, -3.9, 3.52], "Hf190": [-0.45, -2.53, 4.88], "Ga82": [-4.01, -2.83, -3.07], "O171": [-3.96, -3.73, 2.13], "H101": [-4.17, -4.14, -0.57], "Hf181": [-3.67, -1.53, 5.45]}}, "change of HSE06's formation energy in a cell of twice the area, eV": 0.02}], "to_add_to_HSE06's_formation_energies_eV": {"with O from amorphous HfO₂ that is in equilibrium with the element Hf": -5.2}, "agreement_of_the_functionals": {"formation_energies_of_one_sign": "5 of 5"}, "run_times": ["r²SCAN relaxation in our DFT code, 11 runs (216 to 217 atoms): 143 to 1,277 s each on 16 vCPUs (AMD EPYC, AMD EPYC 9755, Intel Xeon).", "search of the defect's forms with the learned potential PET-MAD, 2 runs (216 atoms): 175 to 201 s each on 16 vCPUs (AMD EPYC).", "r²SCAN single point with a search for lower states in our DFT code, 6 runs (216 to 217 atoms): 234 to 593 s each on 32 vCPUs (AMD EPYC, Intel Xeon).", "r²SCAN rough single points on the proposed forms in our DFT code (216 atoms): 452 s on 16 vCPUs (Intel Xeon).", "r²SCAN relaxation in our DFT code, 6 runs (216 atoms): 342 to 760 s each on 32 vCPUs (AMD EPYC, Intel Xeon).", "relaxations with a learned potential, and not DFT, 10 runs (216 atoms): 5 to 15 s each on one shared H100.", "HSE06 relaxation in our DFT code, 7 runs (216 to 217 atoms): 386 to 4,076 s each on 32 vCPUs (AMD EPYC, Intel Xeon).", "HSE06 single point with a search for lower states in our DFT code, 12 runs (216 to 217 atoms): 63 to 87 s each on one H100.", "HISS single point with a search for lower states in our DFT code, 5 runs (216 atoms): 86 to 134 s each on one H100.", "HISS single point with a search for lower states in our DFT code (217 atoms): 97 s on one H200.", "TASK single point with a search for lower states in our DFT code, 5 runs (216 atoms): 19 to 35 s each on one H100.", "TASK single point with a search for lower states in our DFT code (217 atoms): 24 s on one H200.", "r²SCAN relaxation in our DFT code (217 atoms): 18 s on one H100.", "HSE06 relaxation in our DFT code (434 atoms): 2,775 s on 60 vCPUs (AMD EPYC).", "HSE06 relaxation in our DFT code, 5 runs (433 atoms): 67 to 195 s each on one H100."]}